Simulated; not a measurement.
{"formula": "Ti6NiGa2", "space_group": "P-62m", "property": "magnetic moments under pressure", "method": {"name": "r²SCAN, from cells of slightly less and more volume with the shape and atoms relaxed, at 0 K", "program": "dft", "known_error": "In our tests of r²SCAN on three strongly magnetic metals, the net moment's fall with pressure was within 12% of the measured one in two of them, but three times too small in YFe₂, and in 29 crystals whose d ln m/d ln V was 1 or more, another meta-GGA found no magnetic order in half, and typically differed by a factor of two in the rest."}, "notes": ["The remaining notes are on the crystal's structure and ground state.", "r²SCAN can give a metal moments that are too large, or that the real one lacks, and can choose the wrong order."], "values": {"log_moment_slope_with_log_volume": 2.92, "hydrostatic_bulk_modulus_GPa": 127}, "structure": {"cell": {"a": 7.301, "c": 3.116}, "sites": [["Ti", "3f", 0.3972, 0, 0], ["Ti", "3g", 0.7441, 0, 0.5], ["Ni", "1a", 0, 0, 0], ["Ga", "2d", "1/3", "2/3", 0.5]], "relaxed_in": "r²SCAN", "starting_structure": "a calculated one from the Alexandria database"}, "ground_state": {"method": "r²SCAN", "program": "dft", "energy_above_hull_meV_per_atom": 0, "magnetic_order": "antiferromagnetic"}, "notes_on_the_results": {"notes": ["With 2% less and more volume (steps of 0.02 in ln V), and the shape and atoms relaxed, in the same magnetic order, the pressure changes by +2.65 and −2.43 GPa, which is a bulk modulus of 127 GPa. Each 1% of volume changes a by 0.30% and c by 0.40%.", "The integral of the spin density's size, which is 0.44 μB per atom, changes by −5.84% when squeezed and by +5.83% when stretched, so d ln m/d ln V is 2.92."]}, "run_times": {"this_property": ["r²SCAN relaxation in a fixed cell, 6 runs (18 atoms, 300 k-points, spin-polarised): from 92 s (2 steps) to 2.8 min (4 steps) on 16 vCPUs (AMD EPYC), summing to 14 min."]}}